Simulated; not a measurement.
{"formula": "NiCuSb4", "space_group": "P2_1/c", "property": "optical response and colour of a metal", "method": {"name": "r²SCAN", "program": "dft", "known_error": "In our tests on 21 metals, its reflectance near 633 nm missed the measured one by 4 percentage points in the median, but by 19 to 28 in copper, TiN and AuAl₂, and in an earlier test by 38 in VN."}, "notes": ["The spectrum is that of independent particles, without local fields or spin–orbit coupling. The free electrons' damping isn't calculated, but taken as 0.1 eV. The transitions between bands are smeared by 0.1 eV, and their lifetimes, which would smooth peaks and dips, are left out.", "A reflectance is a flat surface's at normal incidence, and the colour is that of its mirror reflection in daylight. They and ε are means over polarisations. The film is free-standing and has that mean ε, and the sunlight is AM1.5G. The sphere is far smaller than the wavelength, and a value for a range is a mean over photon energy.", "The lowest plasmon is taken as the first energy at which ε₁ rises through zero with an ε₂ under 2, or under 5 if that zero is sharp. The strongest peak of energy loss can lie far higher. Over 8 eV ε₁ often grazes zero, so the plasmon can be many eV wide, and another zero could have counted. Its energy hasn't been tested against measurement."], "values": {"unscreened_plasma_energy_of_free_electrons_eV": 4.47, "polarisation_of_plasmon_and_onset": "none, as they are those of the mean ε", "lowest_plasmon_eV": 16.35, "interband_onset_eV": null, "reflectance_percent": {"450 nm": 68, "550 nm": 68, "633 nm": 68, "650 nm": 68}, "permittivity_at_633_nm": {"ε1": -10, "ε2": 38}, "interband_ε2": {"0.5 eV": 56, "0.75 eV": 46, "1 eV": 53, "1.25 eV": 55, "1.5 eV": 47, "2 eV": 36, "3 eV": 17, "5 eV": 5.3}, "plasmonic_quality_−ε1/ε2_at_633_nm": 0.27, "colour_CIELAB": {"L*": 86, "a*": 0, "b*": 0, "C*": 0}, "sunlight_absorbed_by_an_opaque_piece_percent": 32, "daylight_through_a_10_nm_film_percent": 12, "width_of_hyperbolic_range_eV": 0.0, "absorption_of_a_small_sphere_in_water_um2_per_um3": {"400 to 700 nm": 9.3, "700 to 1350 nm": 2.8}, "mean_interband_ε2_from_800_to_2500_nm": 51}, "structure": {"cell": {"a": 6.363, "b": 6.35, "c": 6.353, "beta": 90.42}, "sites": [["Ni", "2a", 0, 0, 0], ["Cu", "2d", 0.5, 0, 0.5], ["Sb", "4e", 0.1225, 0.134, 0.6362], ["Sb", "4e", 0.3619, 0.627, 0.6245]], "relaxed_in": "r²SCAN", "starting_structure": "a calculated one from the Alexandria database"}, "ground_state": {"method": "r²SCAN", "program": "dft", "energy_above_hull_meV_per_atom": 70, "magnetic_order": "none"}, "notes_on_the_results": {"notes": ["The mean ε₁ first rises through zero at 0.71 eV, but with an ε₂ of 50 that is too damped to count as a plasmon. The lowest zero that is sharp, or has little loss, is the plasmon at 16.35 eV.", "Up to 8 eV, the mean ε₂ of the transitions between bands has a local peak of 54 at 1.2 eV. It is already over 1 at 0.3 eV, the lowest energy that is looked at, so no onset is given. A clear window, in which it stays under 1 just above the plasmon, is looked for only where the plasmon lies under 5 eV.", "The absorption of a small sphere of it in water has no strong, clear peak between 0.5 and 5 eV, but rises to 96 μm² per μm³ by 5 eV. The sphere's plasmon needs ε₁ near −3.5 and a small ε₂.", "From 1.54 eV to 1.69 eV, ε₁ is negative for one polarisation and positive for another, and that is the widest of several such stretches. But to count as hyperbolic it has to be larger in size than ε₂ in both, and no such range is 0.05 eV wide. Within that stretch it comes nearest at 1.64 eV, where ε is −9.0 + 45i at 40° from c and 0.64 + 43i at 39° from a."]}, "run_times": {"this_property": ["r²SCAN single point with independent-particle optics (12 atoms, 250 k-points, 183 bands, k·p interpolation between the k-points): 45 s on 16 vCPUs (AMD EPYC)."]}}